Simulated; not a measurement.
{"series": "Ga in the voids of amorphous W–N", "what_changes": "the share of N", "about": "These values are gathered from the members' own records, and the series may have further members that aren't given here. A pair of members is compared in the methods that have both. The methods disagree on it if two put it in opposite orders, each by more than any stated margin, and it's otherwise too close to tell if one is within that margin. Signs are counted likewise. A percentage is null where the mean size is within the margin. Agreement between methods doesn't show that they're right.", "quantities": [{"quantity": "the mean solution energy of an extra atom that was put into a void, against its element, in eV", "methods_and_checks": ["Plane-wave PAW DFT, on paths that a learned potential proposed, in cells of 100 to 120 atoms that learned potentials quenched. The other methods are single points on them, and PBEsol's and RPBE's are scaled to their own volumes. This missed its check. It rests on three loose measurements of Cu's activation energy, with a mark of 25% on average. The last probably includes the energy of solution, and our mean top over the element is 58% under it. We found no value that we could use for amorphous Ta–N, Ta–Si–N, Ti–Si–N, W–N or a carbide. In 32 scored cases in metallic glasses the same barrier was on average 53% off, and too low in all. So these single hops' barriers and rates shouldn't be taken for those of long-range diffusion. No solution energy was checked. Sites differ, so in nitrides and carbides a case's mean solution energy has a standard error of about 0.24 eV (34% of its typical size), and its mean barrier one of 0.23 eV (18%). In other hosts those are 0.16 eV (26%) and 0.18 eV (16%)."], "members": [{"member": "amorphous W₄N", "note": "Its record has doubts on 1 of 6 places.", "r²SCAN": 0.75, "PBEsol": 0.55, "RPBE": 0.83}, {"member": "amorphous W₂N", "note": "In 1 of 6 places it took a host atom's site. Its record has doubts on 1 of 6 places.", "PBEsol": 0.11, "RPBE": 0.48}, {"member": "amorphous WN", "note": "Its record has doubts on 4 of 6 places.", "r²SCAN": 0.69, "PBEsol": 0.47, "RPBE": 0.91}]}, {"quantity": "the mean barrier of the lowest single hop that was found from where it came to rest, in eV", "methods_and_checks": ["Plane-wave PAW DFT, on paths that a learned potential proposed, in cells of 100 to 120 atoms that learned potentials quenched. The other methods are single points on them, and PBEsol's and RPBE's are scaled to their own volumes. This missed its check. It rests on three loose measurements of Cu's activation energy, with a mark of 25% on average. The last probably includes the energy of solution, and our mean top over the element is 58% under it. We found no value that we could use for amorphous Ta–N, Ta–Si–N, Ti–Si–N, W–N or a carbide. In 32 scored cases in metallic glasses the same barrier was on average 53% off, and too low in all. So these single hops' barriers and rates shouldn't be taken for those of long-range diffusion. No solution energy was checked. Sites differ, so in nitrides and carbides a case's mean solution energy has a standard error of about 0.24 eV (34% of its typical size), and its mean barrier one of 0.23 eV (18%). In other hosts those are 0.16 eV (26%) and 0.18 eV (16%)."], "members": [{"member": "amorphous W₄N", "note": "Its record has doubts on 1 of 6 places.", "r²SCAN": 1.43, "PBEsol": 1.4, "RPBE": 1.33}, {"member": "amorphous W₂N", "note": "In 1 of 6 places it took a host atom's site. Its record has doubts on 1 of 6 places.", "r²SCAN": 1.11, "PBEsol": 1.05, "RPBE": 0.93}, {"member": "amorphous WN", "note": "Its record has doubts on 4 of 6 places.", "PBEsol": 1.15, "RPBE": 1.18}]}, {"quantity": "the mean energy at that hop's top, against the guest's element, in eV", "methods_and_checks": ["Plane-wave PAW DFT, on paths that a learned potential proposed, in cells of 100 to 120 atoms that learned potentials quenched. The other methods are single points on them, and PBEsol's and RPBE's are scaled to their own volumes. This missed its check. It rests on three loose measurements of Cu's activation energy, with a mark of 25% on average. The last probably includes the energy of solution, and our mean top over the element is 58% under it. We found no value that we could use for amorphous Ta–N, Ta–Si–N, Ti–Si–N, W–N or a carbide. In 32 scored cases in metallic glasses the same barrier was on average 53% off, and too low in all. So these single hops' barriers and rates shouldn't be taken for those of long-range diffusion. No solution energy was checked. Sites differ, so in nitrides and carbides a case's mean solution energy has a standard error of about 0.24 eV (34% of its typical size), and its mean barrier one of 0.23 eV (18%). In other hosts those are 0.16 eV (26%) and 0.18 eV (16%)."], "members": [{"member": "amorphous W₄N", "note": "Its record has doubts on 1 of 6 places.", "r²SCAN": 2.18, "PBEsol": 1.95, "RPBE": 2.16}, {"member": "amorphous W₂N", "note": "In 1 of 6 places it took a host atom's site. Its record has doubts on 1 of 6 places.", "r²SCAN": 1.41, "PBEsol": 1.16, "RPBE": 1.41}, {"member": "amorphous WN", "note": "Its record has doubts on 4 of 6 places.", "r²SCAN": 1.99, "PBEsol": 1.61, "RPBE": 2.09}], "agreement": {"margin": 0.05, "all methods": {"on_each_member's_sign": {"agree": 3, "disagree": 0}, "on_each_pair's_order": {"agree": 3, "disagree": 0}}, "PBEsol against r²SCAN": {"on_each_member's_sign": {"agree": 3, "disagree": 0}, "on_each_pair's_order": {"agree": 3, "disagree": 0}, "mean_difference": -0.287, "mean_absolute_difference_as_percent_of_the_mean_size": 15.4, "mean_absolute_difference_in_changes_between_members_as_percent_of_their_mean_size": 19.5}, "RPBE against r²SCAN": {"on_each_member's_sign": {"agree": 3, "disagree": 0}, "on_each_pair's_order": {"agree": 3, "disagree": 0}, "mean_difference": 0.0267, "mean_absolute_difference_as_percent_of_the_mean_size": 2.2, "mean_absolute_difference_in_changes_between_members_as_percent_of_their_mean_size": 15.6}}}]}